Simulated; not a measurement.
{"series": "Hyperfine couplings: added H atoms in amorphous In–Ga–Zn oxide (In:Ga:Zn = 2:2:1)", "what_changes": "the site", "about": "These values are gathered from the members' own records, and the series may have further members that aren't given here. A pair of members is compared in the methods that have both. The methods disagree on it if two put it in opposite orders, each by more than any stated margin, and it's otherwise too close to tell if one is within that margin. Signs are counted likewise. A percentage is null where the mean size is within the margin. Agreement between methods doesn't show that they're right.", "quantities": [{"quantity": "the standard deviation of the whole ESR pattern at charge 0 (with a neutral H atom or a hole on O), in mT", "methods_and_checks": ["Plane-wave PAW DFT in VASP 6.6.1, with the potentials In_d, Ga_d_GW, Zn, O and H, at 450 eV, in a periodic amorphous cell of about 72 metal atoms, made self-consistent at the one k-point (¼, ¼, ¼). Each run begins with a rough one in PBEsol, which in a charged cell gives a BRMIX warning, as it starts from neutral atoms. Every run is a single point at a structure that r²SCAN relaxed in our DFT code, in a cell that a learned potential had quenched. A defect's structure is a minimum from a search about one site. It needn't be the lowest there, nor its charge the stable one. The cell has one defect for about 100 O, and a uniform background cancels any charge. Its O are matched to the perfect film's by the least movement, which also names any vacant site, and a distance from the defect is from the nearest of that site and its H. r²SCAN and LAK are meta-GGAs, and HSE06 is a screened hybrid. A hyperfine coupling, as ESR or ENDOR sees it, is between the cell's one unpaired electron and a nucleus, with the atoms at rest, scalar relativity and no spin–orbit coupling. It has an isotropic (Fermi contact) part and a dipolar one, and its principal values include both. The core's polarisation is included for O, and left out for the metals. The nuclear g-factors are 5.586 for ¹H, −0.758 for ¹⁷O, 1.231 for ¹¹⁵In, 1.344 for ⁶⁹Ga and 0.350 for ⁶⁷Zn, from PySCF's table. An atom's spin is that within its own sphere, so the atoms' spins add up to less than one, and H's small sphere holds only about 37% of a neutral H atom's. The spread is the share of the atoms over which the spin lies, by the participation ratio of their spins' sizes. The pattern's standard deviation is that in field of all the ESR lines together, resolved splittings included, from the couplings of all the cell's In, Ga and H, taken as those isotopes, over all directions, at a g of 2 and in a much greater field. It isn't one line's width, and where one nucleus gives most of it, ESR may see separate lines. In, Ga and Zn count as bonded to O within 2.65, 2.35 and 2.5 Å, and to H within 2.45, 2.2 and 2.25, and H to O within 1.3. Such a form is almost never the stable one, and many sites have none. Of about 2,100, 99% lay over the mean of the two neighbouring charges in HSE06, and a neutral H atom by 1.7 to 3.2 eV. In eight small radicals in r²SCAN, each element's largest principal values were on average within 3% of those of PySCF with all electrons. In another, whose spin lies in a p orbital of O, r²SCAN's isotropic part there was 50% too large, and HSE06's 4%. At a Zn with spin in its d shell, the core's term that is left out can exceed the isotropic coupling. In six defects' cells in r²SCAN, four k-points moved the largest isotropic coupling by at most 3%, though in three the gap closed, so a larger cell, which wasn't tried, might not hold the electron so. LAK's and HSE06's values are at r²SCAN's structure, and would differ at their own. No second code has repeated a film. Against the largest principal values at ten nuclei, of interstitial Zn in ZnSe, H in CaF₂, muonium in MgO and the radicals ZnH, GaO and InO, HSE06's median miss was 5%, with eight within 30%, which passes our bars of 15% and three quarters. r²SCAN's was 5%, and LAK's 6%. But the only Ga and In among them, in GaO and InO, were 46 and 68% too small in HSE06, 30 and 44% in r²SCAN, and 10 and 12% in LAK. We found no measured coupling of a vacancy, or in a film."], "members": [{"member": "cell 2, site 139"}, {"member": "cell 3, site 80", "note": "Its form relaxes to another structure in HSE06, and ionises.", "r²SCAN": 13.2, "LAK": 13.6, "HSE06": 15.6}, {"member": "cell 7, site 162", "r²SCAN": 21.0, "LAK": 21.1, "HSE06": 21.4}]}, {"quantity": "¹H's isotropic coupling at an H that isn't a hydroxyl's at charge 0 (with a neutral H atom or a hole on O), in MHz", "methods_and_checks": ["Plane-wave PAW DFT in VASP 6.6.1, with the potentials In_d, Ga_d_GW, Zn, O and H, at 450 eV, in a periodic amorphous cell of about 72 metal atoms, made self-consistent at the one k-point (¼, ¼, ¼). Each run begins with a rough one in PBEsol, which in a charged cell gives a BRMIX warning, as it starts from neutral atoms. Every run is a single point at a structure that r²SCAN relaxed in our DFT code, in a cell that a learned potential had quenched. A defect's structure is a minimum from a search about one site. It needn't be the lowest there, nor its charge the stable one. The cell has one defect for about 100 O, and a uniform background cancels any charge. Its O are matched to the perfect film's by the least movement, which also names any vacant site, and a distance from the defect is from the nearest of that site and its H. r²SCAN and LAK are meta-GGAs, and HSE06 is a screened hybrid. A hyperfine coupling, as ESR or ENDOR sees it, is between the cell's one unpaired electron and a nucleus, with the atoms at rest, scalar relativity and no spin–orbit coupling. It has an isotropic (Fermi contact) part and a dipolar one, and its principal values include both. The core's polarisation is included for O, and left out for the metals. The nuclear g-factors are 5.586 for ¹H, −0.758 for ¹⁷O, 1.231 for ¹¹⁵In, 1.344 for ⁶⁹Ga and 0.350 for ⁶⁷Zn, from PySCF's table. An atom's spin is that within its own sphere, so the atoms' spins add up to less than one, and H's small sphere holds only about 37% of a neutral H atom's. The spread is the share of the atoms over which the spin lies, by the participation ratio of their spins' sizes. The pattern's standard deviation is that in field of all the ESR lines together, resolved splittings included, from the couplings of all the cell's In, Ga and H, taken as those isotopes, over all directions, at a g of 2 and in a much greater field. It isn't one line's width, and where one nucleus gives most of it, ESR may see separate lines. In, Ga and Zn count as bonded to O within 2.65, 2.35 and 2.5 Å, and to H within 2.45, 2.2 and 2.25, and H to O within 1.3. Such a form is almost never the stable one, and many sites have none. Of about 2,100, 99% lay over the mean of the two neighbouring charges in HSE06, and a neutral H atom by 1.7 to 3.2 eV. In eight small radicals in r²SCAN, each element's largest principal values were on average within 3% of those of PySCF with all electrons. In another, whose spin lies in a p orbital of O, r²SCAN's isotropic part there was 50% too large, and HSE06's 4%. At a Zn with spin in its d shell, the core's term that is left out can exceed the isotropic coupling. In six defects' cells in r²SCAN, four k-points moved the largest isotropic coupling by at most 3%, though in three the gap closed, so a larger cell, which wasn't tried, might not hold the electron so. LAK's and HSE06's values are at r²SCAN's structure, and would differ at their own. No second code has repeated a film. Against the largest principal values at ten nuclei, of interstitial Zn in ZnSe, H in CaF₂, muonium in MgO and the radicals ZnH, GaO and InO, HSE06's median miss was 5%, with eight within 30%, which passes our bars of 15% and three quarters. r²SCAN's was 5%, and LAK's 6%. But the only Ga and In among them, in GaO and InO, were 46 and 68% too small in HSE06, 30 and 44% in r²SCAN, and 10 and 12% in LAK. We found no measured coupling of a vacancy, or in a film."], "members": [{"note": "Its form relaxes to another structure in HSE06, and ionises.", "r²SCAN": 638.0, "LAK": 630.0, "HSE06": 758.0}, {"LAK": 1179.0, "HSE06": 1197.0}]}, {"quantity": "⁶⁷Zn's isotropic coupling at the metal with the most spin at charge 0 (with a neutral H atom or a hole on O), in MHz", "methods_and_checks": ["Plane-wave PAW DFT in VASP 6.6.1, with the potentials In_d, Ga_d_GW, Zn, O and H, at 450 eV, in a periodic amorphous cell of about 72 metal atoms, made self-consistent at the one k-point (¼, ¼, ¼). Each run begins with a rough one in PBEsol, which in a charged cell gives a BRMIX warning, as it starts from neutral atoms. Every run is a single point at a structure that r²SCAN relaxed in our DFT code, in a cell that a learned potential had quenched. A defect's structure is a minimum from a search about one site. It needn't be the lowest there, nor its charge the stable one. The cell has one defect for about 100 O, and a uniform background cancels any charge. Its O are matched to the perfect film's by the least movement, which also names any vacant site, and a distance from the defect is from the nearest of that site and its H. r²SCAN and LAK are meta-GGAs, and HSE06 is a screened hybrid. A hyperfine coupling, as ESR or ENDOR sees it, is between the cell's one unpaired electron and a nucleus, with the atoms at rest, scalar relativity and no spin–orbit coupling. It has an isotropic (Fermi contact) part and a dipolar one, and its principal values include both. The core's polarisation is included for O, and left out for the metals. The nuclear g-factors are 5.586 for ¹H, −0.758 for ¹⁷O, 1.231 for ¹¹⁵In, 1.344 for ⁶⁹Ga and 0.350 for ⁶⁷Zn, from PySCF's table. An atom's spin is that within its own sphere, so the atoms' spins add up to less than one, and H's small sphere holds only about 37% of a neutral H atom's. The spread is the share of the atoms over which the spin lies, by the participation ratio of their spins' sizes. The pattern's standard deviation is that in field of all the ESR lines together, resolved splittings included, from the couplings of all the cell's In, Ga and H, taken as those isotopes, over all directions, at a g of 2 and in a much greater field. It isn't one line's width, and where one nucleus gives most of it, ESR may see separate lines. In, Ga and Zn count as bonded to O within 2.65, 2.35 and 2.5 Å, and to H within 2.45, 2.2 and 2.25, and H to O within 1.3. Such a form is almost never the stable one, and many sites have none. Of about 2,100, 99% lay over the mean of the two neighbouring charges in HSE06, and a neutral H atom by 1.7 to 3.2 eV. In eight small radicals in r²SCAN, each element's largest principal values were on average within 3% of those of PySCF with all electrons. In another, whose spin lies in a p orbital of O, r²SCAN's isotropic part there was 50% too large, and HSE06's 4%. At a Zn with spin in its d shell, the core's term that is left out can exceed the isotropic coupling. In six defects' cells in r²SCAN, four k-points moved the largest isotropic coupling by at most 3%, though in three the gap closed, so a larger cell, which wasn't tried, might not hold the electron so. LAK's and HSE06's values are at r²SCAN's structure, and would differ at their own. No second code has repeated a film. Against the largest principal values at ten nuclei, of interstitial Zn in ZnSe, H in CaF₂, muonium in MgO and the radicals ZnH, GaO and InO, HSE06's median miss was 5%, with eight within 30%, which passes our bars of 15% and three quarters. r²SCAN's was 5%, and LAK's 6%. But the only Ga and In among them, in GaO and InO, were 46 and 68% too small in HSE06, 30 and 44% in r²SCAN, and 10 and 12% in LAK. We found no measured coupling of a vacancy, or in a film."], "members": [{"member": "cell 3, site 80, Zn 61 (4 O and 1 H)", "note": "Its form relaxes to another structure in HSE06, and ionises.", "r²SCAN": -24.0, "LAK": -25.0, "HSE06": -21.0}, {"member": "cell 7, site 162, Zn 57 (4 O and 1 H)", "r²SCAN": -20.0, "LAK": -19.0, "HSE06": -17.0}], "agreement": {"margin": 10.0, "all methods": {"on_each_member's_sign": {"agree": 2, "disagree": 0}, "on_each_pair's_order": {"agree": 0, "disagree": 0, "too_close_to_tell": 1}}, "LAK against r²SCAN": {"on_each_member's_sign": {"agree": 2, "disagree": 0}, "on_each_pair's_order": {"agree": 0, "disagree": 0, "too_close_to_tell": 1}, "mean_difference": 0.0, "mean_absolute_difference_as_percent_of_the_mean_size": 4.5, "mean_absolute_difference_in_changes_between_members_as_percent_of_their_mean_size": null}, "HSE06 against r²SCAN": {"on_each_member's_sign": {"agree": 2, "disagree": 0}, "on_each_pair's_order": {"agree": 0, "disagree": 0, "too_close_to_tell": 1}, "mean_difference": 3.0, "mean_absolute_difference_as_percent_of_the_mean_size": 13.6, "mean_absolute_difference_in_changes_between_members_as_percent_of_their_mean_size": null}}}]}